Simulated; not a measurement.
{"fragment": "MoCl3", "formula": "MoCl3", "face": "tetragonal MoSi₂(112)", "about": "Part of a network of reactions for the thermal atomic layer deposition of MoSi2 on itself. The slab was cut from the crystal at rev-vdW-DF2's lattice (a = 3.215, c = 7.867 Å), and is 8.3 Å thick, with its lowest 57% of atoms held and Si outermost. In rev-vdW-DF2 it had the lowest surface energy of 19 endings of 9 low-index faces that aren't polar, each in its smallest cell, at chemical potentials midway between those of the film's equilibria with its two neighbouring solids. In rev-vdW-DF2's tests of this slab with Cl, CO and an adatom, a finer k-mesh than the energies' moved an energy of adsorption by up to 0.02 eV (1.8%), a wider cell (where the site was the same) by 0.03 eV (2.3%), and more held layers by 0.09 eV (7.4%), where the percentages are of those energies' mean size. Its outer atoms shift off their symmetric places, in patterns that lie within 0.02 eV a cell of one another. The film is taken to be this form of the crystal, though it may grow in another, or be amorphous.", "method": "Plane-wave PAW DFT. rev-vdW-DF2 made the structures and vibrations, from starts that learned potentials proposed, and r²SCAN+rVV10, optB88-vdW and RPBE are single points on those structures. optB88-vdW is close kin to rev-vdW-DF2, so their agreement shows little, and RPBE has no dispersion, so it binds large fragments too weakly. A star marks what is adsorbed. Each fragment is alone in its cell on a clean face, where a film that grows is crowded and rough. Energies are electronic, with no zero-point energy unless they say so. The slab is Mo24Si60, with its lowest 48 atoms held, in a cell of 1.24 nm² by 25 Å, with a dipole correction. Its k-mesh is 2×2 shifted for structures and 3×3 for energies, which are extrapolated from a Gaussian smearing of 0.2 eV. Each energy had a search for lower electronic states. rev-vdW-DF2's also tested for a magnet, and the other methods have spin only where it found one. Free molecules and solids were relaxed in rev-vdW-DF2 too, in cells and meshes of their own, and each method has one cutoff for them and the slab. Atoms count as bonded within 1.22 times the sum of their covalent radii plus 0.1 Å, and hollows of different stacking aren't told apart. Wavenumbers are with the slab held still, so by the reduced mass the stretch of a bond to one of its atoms is too low, by up to about half where that atom is much the lighter.", "search": "The learned potential PET-MAD relaxed 112 starts, which were made by docking it at random sites. It then tried 64 changes to the lowest. Another learned potential relaxed 144 more starts. DFT relaxed 3 of the proposed structures.", "known_errors": ["Against 9 binding energies of H, O and small molecules on Ru, Rh and Ir, derived from measurements, the mean absolute error was 0.33 eV (29% of the mean size) in rev-vdW-DF2, 0.49 (43%) in r²SCAN+rVV10, 0.33 (29%) in optB88-vdW and 0.29 (25%) in RPBE. In rev-vdW-DF2, all of them were too strong. RPBE's error is mostly that of NH₃ and two alkanes, which it binds too weakly or not at all. In rev-vdW-DF2, 7 differences between them of over 0.2 eV (0.61 on average) were 25% off, and 100% had the right sign. So rev-vdW-DF2 missed our pass mark (0.2 eV and 25%, with differences under 50% off and 85% right in sign). Trends between faces are barely tested. No measured case had a halogen, a precursor or a large ligand, or was on Mo or a compound.", "In all 26 whole reactions that were checked against tabulated enthalpies (of metal halides, carbonyls and RuO₄), all four methods put the way from the gaseous precursor to the film too far uphill, by a mean 1.6 to 1.9 eV a molecule (47% to 57% of the mean size). Their spread doesn't show this error, and how it's shared among the steps is unknown.", "A random 75 early fragments were searched again, about three times as hard and from another seed. In rev-vdW-DF2 that found a state over 0.1 eV lower (3% of a mean formation energy) in 6 of them, by at most 0.8 eV. The larger ones among them had had about 50 to 65 starts on PET-MAD, where later ones have 112."], "first_starts_that_became_something_else_on_PET-MAD": {"MoCl2* + Cl*": 41, "MoCl* + 2 Cl*": 1}, "adsorption_energy_eV": {"reaction": "MoCl3(g) → MoCl3*", "unpaired_electrons_in_the_gas": 3, "rev-vdW-DF2": -4.87, "r²SCAN+rVV10": -4.8, "optB88-vdW": -4.7, "RPBE": -3.46, "range": "1.41 eV, 32% of their mean size (0.17 eV without RPBE)", "signs": "agree"}, "formation_energy_eV": {"reaction": "Mo(solid) + 3 HCl(g) → MoCl3* + 1.5 H2(g)", "rev-vdW-DF2": -3.78, "r²SCAN+rVV10": -4.11, "optB88-vdW": -3.91, "RPBE": -2.89, "range": "1.22 eV, 33% of their mean size (0.33 eV without RPBE)", "signs": "agree"}, "desorption": {"about": "Whole, by detailed balance with an ideal gas, assuming that every collision sticks with no barrier, on 15 sites a nm². It may react sooner. The adsorbate's atoms vibrate harmonically on a rigid slab, with imaginary modes and those under 50 cm⁻¹ raised to that, which understates the entropy of what is loosely bound.", "°C": [200, 300, 400], "rev-vdW-DF2_zero_point_change_on_adsorbing_eV": 0.03, "free_energy_of_adsorption_at_10_Pa_eV": {"rev-vdW-DF2": [-3.42, -3.13, -2.85], "r²SCAN+rVV10": [-3.34, -3.06, -2.77], "optB88-vdW": [-3.25, -2.96, -2.68], "RPBE": [-2.01, -1.72, -1.44]}, "log10_rate_constant_per_s": {"rev-vdW-DF2": [-32.7, -23.8, -17.6], "r²SCAN+rVV10": [-31.9, -23.2, -17.1], "optB88-vdW": [-30.9, -22.3, -16.4], "RPBE": [-17.7, -11.4, -7.1], "range": [15.0, 12.4, 10.5], "range_without_RPBE": [1.8, 1.5, 1.2]}}, "in_rev-vdW-DF2": {"bonded": "Mo to 2 Mo and 5 Si; Cl to 1 Si (×3)", "bonds_to_the_slab_Å": {"Mo1–Si(s)": [2.45, 2.5, 2.5, 2.51, 2.58], "Mo1–Mo(s)": [3.16, 3.19], "Cl2–Si(s)": [2.66], "Cl3–Si(s)": [2.19], "Cl4–Si(s)": [2.19]}, "own_bonds_Å": {"Mo1–Cl2": 2.48, "Mo1–Cl3": 2.69, "Mo1–Cl4": 2.71}, "bader_charge_e": -1.41, "bader_charges_e": {"Mo1": 0.51, "Cl2": -0.58, "Cl3": -0.67, "Cl4": -0.67}, "work_function_eV": {"clean": 4.58, "with_it": 5.26}, "d_band_centre_of_the_bonded_atoms_when_clean_eV": -0.28, "largest_move_of_a_slab_atom_Å": 0.31, "wavenumbers_cm-1": "63 76 85 92 110 128 175 186 203 271 275 310", "structure_Å": "Mo1 0.00 0.00 0.74; Cl2 1.36 1.35 2.31; Cl3 0.66 -2.10 2.28; Cl4 -2.12 0.67 2.29; Si(s) -0.02 0.01 -1.76; Mo(s) 2.42 -0.77 -1.16; Mo(s) -0.80 2.44 -1.16; Si(s) -1.62 -1.61 -0.48; Si(s) 1.56 1.56 -0.33; Si(s) 0.76 -2.31 0.11; Si(s) -2.30 0.76 0.12"}, "doubts": ["Some of these results are doubtful; see the notes after them."], "notes_on_the_results": {"doubts": ["In DFT 1 of its 3 starts didn't stay whole, and the lowest of those became MoCl2* + Cl*, so this minimum may be a high and short-lived one, whose energy is no guide to how strongly the face binds it."]}, "run_times": ["a search for a fragment's poses with the learned potential PET-MAD (88 atoms): 775 s on 16 vCPUs (AMD EPYC).", "relaxations with a learned potential, and not DFT (88 atoms): 23 s on one shared H100.", "rev-vdW-DF2 relaxation of a slab, 4 runs (84 to 88 atoms): 23 to 238 s each on 16 vCPUs (AMD EPYC).", "rev-vdW-DF2 single point on a slab, with a search for lower electronic states, 3 runs (84 to 88 atoms): 16 to 249 s each on 16 vCPUs (AMD EPYC).", "r²SCAN+rVV10 single point on a slab, with a search for lower electronic states, 2 runs (84 to 88 atoms): 92 to 146 s each on 16 vCPUs (AMD EPYC).", "optB88-vdW single point on a slab, with a search for lower electronic states, 2 runs (84 to 88 atoms): 29 to 41 s each on 16 vCPUs (AMD EPYC).", "RPBE single point on a slab, with a search for lower electronic states, 2 runs (84 to 88 atoms): 41 to 44 s each on 16 vCPUs (AMD EPYC).", "rev-vdW-DF2 force constants of an adsorbate by finite differences in the DFT code (88 atoms): 382 s on 16 vCPUs (AMD EPYC)."]}